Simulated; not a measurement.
{"title": "Co-reactant's ligand exchange, on amorphous Ta₂O₅ with 4.7 OH per nm²: first AlMe₂(OiPr) monomer binds at O–H and loses Me as CH₄; and in this step H₂O replaces the grafted group's Me with OH, releasing CH₄", "sort": "co-reactant's ligand exchange", "process": "Steps of this sort occur in a co-reactant's half-cycle of atomic layer deposition. These molecules and this surface are one of many combinations that were calculated for comparison, and need not be a working process.", "equation": "O–AlMe(OiPr)* + H₂O → O–Al(OH)(OiPr)* + CH₄", "notation": "A star marks what is bound to the surface. The atoms before a grafted atom count the surface's hydrogens that its ligands have taken, and it may be bonded to more. Me is methyl and OiPr is isopropoxo.", "surface": "amorphous Ta₂O₅ with 4.7 OH per nm², carrying the product of O–H* + AlMe₂(OiPr) → O–AlMe(OiPr)* + CH₄. Its Al atom is bonded to one O and one OH of the face's own", "molecules": ["AlMe₂(OiPr), isopropoxodimethylaluminium (DMAI)", "H₂O, water", "CH₄, methane"], "series": [{"series": "on several surfaces: first AlMe₂(OiPr) monomer binds at X–H and loses Me as CH₄; and in this step H₂O replaces the grafted group's Me with OH, releasing CH₄", "what_changes": "the surface", "here": "amorphous Ta₂O₅ with 4.7 OH per nm²"}, {"series": "on amorphous Ta₂O₅ with 4.7 OH per nm²: first a precursor of Al binds at O–H and loses Me as CH₄; and in this step H₂O replaces the grafted group's Me with OH, releasing CH₄", "what_changes": "the rest of the precursor", "here": "AlMe₂(OiPr) monomer"}], "method": {"slab": "The slab was cut from a glass that the learned potential PET-MAD-S 1.6 quenched from the melt, and that r²SCAN+rVV10 relaxed to zero stress. Its lower part is held, and carries three split water molecules. That potential placed the water, and annealed the slab, and r²SCAN+rVV10 then chose among several forms. This is one patch of 1.3 nm² of one glass, whose sites differ from each other and from other patches'. For this record DFT relaxed all but the 49 held atoms of the slab's 117 (AlTa₂₄C₄H₂₁O₆₇), in a periodic cell of 11.13 by 11.42 Å at 92° (1.27 nm²) that is 30 Å high.", "dft": "Plane-wave PAW DFT in our DFT code, with a cutoff of 540 eV (around which the plane waves fade out), the Γ point alone, Gaussian smearing of 0.01 eV and a dipole correction. Each gas is one molecule in a box, at the same cutoff. Structures were converged on r²SCAN+rVV10's own forces, to 0.03 eV/Å unless a doubt says otherwise, by our optimiser, in which a learned potential only chooses the next point. Each energy is then a single point with a search for lower electronic states, magnetic ones included. The values in HSE06-D3(BJ), rev-vdW-DF2, RPBE and ωB97M-V are such single points on r²SCAN+rVV10's structures, and not those methods' own minima or saddles. RPBE has no dispersion term, so can put a state that dispersion binds, as it does a large adsorbed molecule, far too high.", "search": "Paths were searched with the potential PET-MAD (PET-MAD-S 1.6, learned from r²SCAN without spin), with D3(BJ) added. From 4 choices of reacting atoms it relaxed 220 poses with the bonds half made, tried to climb from 32 of them to saddles, and drove the bonds from 20 other starts, and found 39 paths, repeats included. The choices were of these sorts: at the grafted Al, with the molecule's hydrogen going straight to the Me; at the grafted Al, with the molecule's proton passed on by an OH bonded to one Ta; at the grafted Al, with the molecule's proton passed on by an OH bonded to two Ta; at the grafted Al, with the molecule's proton passed on by an OH bonded to one Al and one Ta. A second learned potential made 177 further searches for saddles and relaxed 200 poses of the adsorbed gas. The path that is given began as the second potential's proposal. 7 of the lowest paths were then tried in DFT. The record gives one that runs downhill from the gas if there is one, and otherwise the lowest, preferring those without side reactions. Each saddle has a negative curvature in DFT, and was followed down on both sides. A lower path, or another reaction altogether, may exist. Any barrier between the gas and the path's start wasn't searched for in DFT.", "zero_point_terms": "They are harmonic, from the vibrations of 16 atoms at and around the reacting bonds, with all the others held. Each is for r²SCAN+rVV10's own states, and needn't suit a method whose value is between others.", "warnings": "The optimiser's points go through the program's interface for dynamics, which can warn of a trajectory's energy whenever the search jumps to an unrelated structure. A real change of electronic state at a given structure shows against its single point, and is then listed as a doubt."}, "known_errors": ["This sort of step missed our check against measurements. Against 4 measured apparent activation energies, of silanes with silica's OH and of water with Al–CH₃, with zero-point terms added, r²SCAN+rVV10 was off by 0.27 eV on average (31% of their mean size), and too low in 2. On the same structures the error was 0.26 eV (30%) in HSE06-D3(BJ), 0.28 eV (33%) in rev-vdW-DF2, 0.48 eV (56%) in RPBE. Of 5 differences over 0.3 eV between those cases, r²SCAN+rVV10 had the right sign in 3, and was off by 0.45 eV (55%) on average. One reference was measured in supercritical CO₂, and one is our slope through two measured rates. No barrier of a metal precursor, or on a nitride, was checked. As a rough test of energies, one molecule's ligand exchanges in r²SCAN+rVV10 released this share of a whole cycle's measured heat, which includes the film's condensation: 72% for Al₂O₃.", "In 97 random steps of this kind, searched with one potential, a second search with twice the tries found a path more than 0.1 eV lower, or one with no barrier, in 16, where barriers averaged 0.9 eV. Three slower ones hadn't ended, and neither search can find a mechanism that wasn't among its routes.", "On our structures, mostly of non-metals, VASP's single points repeated 133 of r²SCAN+rVV10's barriers to 0.008 eV on average (1% of their mean size), and 159 reaction energies to 0.012 eV (1%). A finer k-mesh moved such values by under 0.01 eV on average (under 1%), and by 0.17 eV at most.", "Energies are electronic ones, extrapolated to no smearing, with no zero-point, thermal or entropy terms and no spin–orbit coupling. They hold for this slab and coverage, and the slab's size wasn't varied for this case."], "reacting_bonds": {"site_and_mechanism": "at the grafted Al, with the molecule's proton passed on by an OH bonded to two Ta", "bonds_to_form": ["Al102–O118", "H119–O79", "H96–C103"], "bonds_to_break": ["O118–H119", "O79–H96", "Al102–C103"]}, "outcome": "Three saddles were found on the path.", "values": [{"quantity": "barrier", "definition": "The energy of saddle 1 less that of the adsorbed complex. It's the path's largest rise from a minimum to a later saddle. The path itself starts 0.23 eV above the latter, and no barrier between those two was calculated.", "eV": {"r²SCAN+rVV10": 0.93, "HSE06-D3(BJ)": 1.03, "rev-vdW-DF2": 0.96, "RPBE": 0.85, "ωB97M-V": 1.06}, "agreement": "The slab's 4 methods with dispersion span 0.13 eV, or 14% of r²SCAN+rVV10's value.", "zero_point_term_to_add_eV": {"r²SCAN+rVV10": -0.11}}, {"quantity": "saddle's energy from the gas", "definition": "The energy of saddle 1 less that of the reactants apart. It's negative where the saddle lies below the gas's level.", "eV": {"r²SCAN+rVV10": 0.18, "HSE06-D3(BJ)": 0.28, "rev-vdW-DF2": 0.26, "RPBE": 0.56, "ωB97M-V": 0.43}, "agreement": "The slab's 4 methods with dispersion agree on the sign, and span 0.25 eV, or 139% of r²SCAN+rVV10's value. RPBE, without dispersion, has the same sign as r²SCAN+rVV10.", "zero_point_term_to_add_eV": {"r²SCAN+rVV10": -0.01}}, {"quantity": "reverse barrier", "definition": "The energy of saddle 1 less that of intermediate 4. It's the largest such rise on the way back from the path's end.", "eV": {"r²SCAN+rVV10": 1.92, "HSE06-D3(BJ)": 1.92, "rev-vdW-DF2": 1.82, "RPBE": 1.72, "ωB97M-V": 2.1}, "agreement": "The slab's 4 methods with dispersion span 0.28 eV, or 15% of r²SCAN+rVV10's value.", "zero_point_term_to_add_eV": {"r²SCAN+rVV10": -0.12}}, {"quantity": "adsorption energy", "definition": "The energy of the adsorbed complex less that of the reactants apart. It's negative where the gas binds, before it reacts. Only places near the reacting sites were searched.", "eV": {"r²SCAN+rVV10": -0.75, "HSE06-D3(BJ)": -0.75, "rev-vdW-DF2": -0.7, "RPBE": -0.28, "ωB97M-V": -0.63}, "agreement": "The slab's 4 methods with dispersion agree on the sign, and span 0.12 eV, or 16% of r²SCAN+rVV10's value. RPBE, without dispersion, has the same sign as r²SCAN+rVV10.", "zero_point_term_to_add_eV": {"r²SCAN+rVV10": 0.1}}, {"quantity": "reaction energy", "definition": "The energy of the products apart less that of the reactants apart. It's negative where the step releases energy. The surface after was relaxed from this path's end, and may not be in its lowest form.", "eV": {"r²SCAN+rVV10": -1.4, "HSE06-D3(BJ)": -1.23, "rev-vdW-DF2": -1.27, "RPBE": -1.31, "ωB97M-V": -1.29}, "agreement": "The slab's 4 methods with dispersion agree on the sign, and span 0.17 eV, or 12% of r²SCAN+rVV10's value. RPBE, without dispersion, has the same sign as r²SCAN+rVV10.", "zero_point_term_to_add_eV": {"r²SCAN+rVV10": 0.04}}, {"quantity": "reaction energy to the lowest product found", "definition": "The same equation's energy, to the lowest product of a separate search over sites and conformers, which a learned potential proposed and DFT relaxed. No path to that product was calculated. This case's series take this value. Its route or site, before it relaxed: at the grafted Al, with the molecule's proton passed on by an OH bonded to two Ta. In it O79 is bonded to H119, Ta62 and Ta77; Al102 is bonded to O118, O110, O100 and O84; O118 is bonded to H120 and Al102; H119 is bonded to O79.", "eV": {"r²SCAN+rVV10": -1.46, "HSE06-D3(BJ)": -1.32, "rev-vdW-DF2": -1.37, "RPBE": -1.38, "ωB97M-V": -1.39}, "agreement": "The slab's 4 methods with dispersion agree on the sign, and span 0.14 eV, or 10% of r²SCAN+rVV10's value. RPBE, without dispersion, has the same sign as r²SCAN+rVV10."}, {"quantity": "reaction energy before anything leaves", "definition": "The energy of the path's end less that of the reactants apart.", "eV": {"r²SCAN+rVV10": -1.64, "HSE06-D3(BJ)": -1.52, "rev-vdW-DF2": -1.47, "RPBE": -1.13, "ωB97M-V": -1.55}, "agreement": "The slab's 4 methods with dispersion agree on the sign, and span 0.17 eV, or 10% of r²SCAN+rVV10's value. RPBE, without dispersion, has the same sign as r²SCAN+rVV10.", "zero_point_term_to_add_eV": {"r²SCAN+rVV10": 0.08}}, {"quantity": "desorption energy of what leaves", "definition": "The energy of the products apart less that of the path's end. It includes the surface's relaxation afterwards, and no barrier to it was searched for.", "eV": {"r²SCAN+rVV10": 0.24, "HSE06-D3(BJ)": 0.29, "rev-vdW-DF2": 0.2, "RPBE": -0.18, "ωB97M-V": 0.26}, "agreement": "The slab's 4 methods with dispersion agree on the sign, and span 0.09 eV, or 37% of r²SCAN+rVV10's value. RPBE, without dispersion, has the opposite sign to r²SCAN+rVV10.", "zero_point_term_to_add_eV": {"r²SCAN+rVV10": -0.04}}], "rate_constants": {"about": "log₁₀ of rates in s⁻¹ over one saddle at one site, by harmonic transition-state theory. Each takes its method's energies, and r²SCAN+rVV10's quantum vibrations of the atoms that the zero-point terms cover, with those under 50 cm⁻¹ raised to that. The spread is that of the methods with dispersion. It isn't the whole error, since tunnelling, other paths, anharmonic motion and the other atoms' entropy are left out. None is given where a barrier is too low for the theory, or from a molecule that the method binds by under 3kT. They haven't been checked against measurements, and aren't rates of growth or etching.", "tables": [{"of": "From the gas over saddle 1. It's for a free site and an ideal gas at 1 Torr, and holds while adsorbed molecules mostly desorb again. None is given where they would mostly fill the site.", "rates": [{"celsius": 100, "log10_per_second": {"r²SCAN+rVV10": -0.1, "HSE06-D3(BJ)": -1.5, "rev-vdW-DF2": -1.2, "RPBE": -5.3, "ωB97M-V": -3.5}, "spread_in_decades": 3.4}, {"celsius": 200, "log10_per_second": {"r²SCAN+rVV10": 0.3, "HSE06-D3(BJ)": -0.8, "rev-vdW-DF2": -0.5, "RPBE": -3.8, "ωB97M-V": -2.4}, "spread_in_decades": 2.7}, {"celsius": 300, "log10_per_second": {"r²SCAN+rVV10": 0.6, "HSE06-D3(BJ)": -0.3, "rev-vdW-DF2": -0.1, "RPBE": -2.8, "ωB97M-V": -1.6}, "spread_in_decades": 2.2}, {"celsius": 400, "log10_per_second": {"r²SCAN+rVV10": 0.8, "HSE06-D3(BJ)": 0.1, "rev-vdW-DF2": 0.2, "RPBE": -2.0, "ωB97M-V": -1.1}, "spread_in_decades": 1.9}]}, {"of": "From the adsorbed complex over saddle 1. The molecule can desorb instead, so this doesn't rank gases by how readily they react.", "rates": [{"celsius": 100, "log10_per_second": {"r²SCAN+rVV10": 1.4, "HSE06-D3(BJ)": 0.1, "rev-vdW-DF2": 1.1, "RPBE": 2.5, "ωB97M-V": -0.4}, "spread_in_decades": 1.8}, {"celsius": 200, "log10_per_second": {"r²SCAN+rVV10": 3.8, "HSE06-D3(BJ)": 2.7, "rev-vdW-DF2": 3.5, "RPBE": 4.7, "ωB97M-V": 2.4}, "spread_in_decades": 1.4}, {"celsius": 300, "log10_per_second": {"r²SCAN+rVV10": 5.4, "HSE06-D3(BJ)": 4.5, "rev-vdW-DF2": 5.2, "RPBE": 6.1, "ωB97M-V": 4.2}, "spread_in_decades": 1.2}, {"celsius": 400, "log10_per_second": {"r²SCAN+rVV10": 6.5, "HSE06-D3(BJ)": 5.8, "rev-vdW-DF2": 6.3, "RPBE": 7.1, "ωB97M-V": 5.5}, "spread_in_decades": 1.0}]}, {"of": "Backwards from intermediate 4 over saddle 1. The molecule can desorb instead, so this doesn't rank gases by how readily they react.", "rates": [{"celsius": 100, "log10_per_second": {"r²SCAN+rVV10": -13.0, "HSE06-D3(BJ)": -12.9, "rev-vdW-DF2": -11.6, "RPBE": null, "ωB97M-V": -15.4}, "spread_in_decades": 3.8}, {"celsius": 200, "log10_per_second": {"r²SCAN+rVV10": -7.9, "HSE06-D3(BJ)": -7.8, "rev-vdW-DF2": -6.8, "RPBE": null, "ωB97M-V": -9.8}, "spread_in_decades": 3.0}, {"celsius": 300, "log10_per_second": {"r²SCAN+rVV10": -4.6, "HSE06-D3(BJ)": -4.5, "rev-vdW-DF2": -3.7, "RPBE": null, "ωB97M-V": -6.1}, "spread_in_decades": 2.4}, {"celsius": 400, "log10_per_second": {"r²SCAN+rVV10": -2.2, "HSE06-D3(BJ)": -2.2, "rev-vdW-DF2": -1.5, "RPBE": null, "ωB97M-V": -3.6}, "spread_in_decades": 2.1}]}]}, "notes": ["Where two minima follow each other on the path, the saddle between them wasn't located. They can differ in conformation or in bonding."], "states": {"about": "All of these are r²SCAN+rVV10's, unless a key names another method. An atom's number is its place in the cell, and a bonded neighbour is any atom within about 1.3 times the sum of the covalent radii, which at a saddle can be a mere contact. Energies count from the surface before the step, with any arriving gas far away. An imaginary wavenumber is from DFT's curvature along a direction that the optimiser's model gave, so its size is a lower limit. Stiff vibrations are the harmonic ones above 1300 cm⁻¹, of the atoms around the reacting bonds alone. A slab's gap and edges are those of the whole thin slab at its k-points, surface states and underside included, so they aren't the material's own. Where a molecule has no bound empty level, its LUMO is a state of its box. The dipole is the whole cell's, and is positive where its positive end is on top.", "in_order": [{"state": "the surface before the step", "is": "a minimum", "lengths_Å": {"H96–C103": 3.4, "O79–H96": 0.96, "Al102–C103": 1.96}, "stiff_vibrations_per_cm": [1452, 1460, 2993, 3062, 3092, 3690, 3834], "bonded_neighbours_Å": {"O79": "H96 0.96, Ta62 2.10, Ta77 2.17", "H96": "O79 0.96", "Al102": "O110 1.74, O100 1.82, O84 1.84, C103 1.96", "C103": "H106 1.09, H104 1.09, H105 1.10, Al102 1.96"}, "bader_charges_e": {"O79": -1.26, "H96": 0.61, "Al102": 2.52, "C103": -0.73}, "gap_eV": {"r²SCAN+rVV10": 3.34, "HSE06-D3(BJ)": 4.42}, "band_edges_from_the_vacuum_eV": {"r²SCAN+rVV10": {"highest_filled": -6.66, "lowest_empty": -3.32}, "HSE06-D3(BJ)": {"highest_filled": -7.42, "lowest_empty": -3.01}}, "dipole_e_Å": 0.06}, {"state": "the arriving gas", "is": "a molecule of H₂O", "lengths_Å": {"O118–H119": 0.96}, "stiff_vibrations_per_cm": [1642, 3811, 3913], "bonded_neighbours_Å": {"O118": "H119 0.96, H120 0.96", "H119": "O118 0.96"}, "bader_charges_e": {"O118": -1.13, "H119": 0.57}, "homo_lumo_gap_eV": {"r²SCAN+rVV10": 7.22, "HSE06-D3(BJ)": 7.97}}, {"state": "the adsorbed complex", "is": "a minimum off the path, the lowest that was found with the gas whole, which may lie at another site", "energy_eV": -0.75, "lengths_Å": {"O118–H119": 1.0, "O118–H101": 1.54, "H119–O97": 1.6}, "bonded_neighbours_Å": {"O97": "H98 0.96, Ta76 2.00", "H101": "O100 1.02", "O118": "H120 0.97, H119 1.00", "H119": "O118 1.00"}, "bader_charges_e": {"O97": -1.22, "H101": 0.66, "O118": -1.22, "H119": 0.65, "sum over the atoms from the gas": 0.01}, "gap_eV": {"r²SCAN+rVV10": 3.22, "HSE06-D3(BJ)": 4.29}, "dipole_e_Å": -0.09}, {"state": "the path's start", "is": "a minimum", "energy_eV": -0.52, "lengths_Å": {"Al102–O118": 3.57, "H119–O79": 5.69, "H96–C103": 3.05, "O118–H119": 0.96, "O79–H96": 0.96, "Al102–C103": 1.97}, "other_bonds_since_the_reactants": "O94–Al102 formed"}, {"state": "saddle 1", "is": "a saddle", "energy_eV": 0.18, "lengths_Å": {"Al102–O118": 3.49, "H119–O79": 4.87, "H96–C103": 1.43, "O118–H119": 0.96, "O79–H96": 1.23, "Al102–C103": 2.11}, "angles_deg": {"H119–O118–Al102": 114, "C103–Al102–O118": 100, "O118–H119–O79": 79, "H96–O79–H119": 62, "O79–H96–C103": 172, "Al102–C103–H96": 77}, "imaginary_wavenumber_per_cm": 1122, "bonded_neighbours_Å": {"O79": "H96 1.23, Ta62 1.99, Ta77 2.11", "H96": "O79 1.23", "Al102": "O110 1.76, O94 1.84, O100 1.88, O84 1.88, C103 2.11", "C103": "H106 1.09, H104 1.09, H105 1.11, Al102 2.11", "O118": "H119 0.96, H120 0.99", "H119": "O118 0.96"}, "bader_charges_e": {"O79": -1.23, "H96": 0.49, "Al102": 2.57, "C103": -0.66, "O118": -1.2, "H119": 0.57}, "gap_eV": {"r²SCAN+rVV10": 3.33, "HSE06-D3(BJ)": 4.43}, "dipole_e_Å": 0.29, "other_bonds_since_the_reactants": "O94–Al102 formed"}, {"state": "intermediate 1", "is": "a minimum", "energy_eV": -1.25, "lengths_Å": {"Al102–O118": 3.38, "H119–O79": 2.1, "H96–C103": 1.09, "O118–H119": 0.97, "O79–H96": 3.49, "Al102–C103": 5.44}, "bonded_neighbours_Å": {"O79": "Ta62 1.90, Ta77 2.03", "H96": "C103 1.09", "Al102": "O110 1.70, O84 1.77, O100 1.79, O94 1.80", "C103": "H105 1.09, H106 1.09, H96 1.09, H104 1.09", "O118": "H119 0.97, H120 0.97", "H119": "O118 0.97"}, "bader_charges_e": {"O79": -1.2, "H96": 0.01, "Al102": 2.58, "C103": 0.0, "O118": -1.19, "H119": 0.6}, "gap_eV": {"r²SCAN+rVV10": 3.73, "HSE06-D3(BJ)": 4.84}, "dipole_e_Å": 0.18, "other_bonds_since_the_reactants": "O94–Al102 formed"}, {"state": "intermediate 2", "is": "a minimum", "energy_eV": -1.24, "lengths_Å": {"Al102–O118": 3.36, "H119–O79": 2.09, "H96–C103": 1.09, "O118–H119": 0.97, "O79–H96": 4.26, "Al102–C103": 5.43}, "other_bonds_since_the_reactants": "O94–Al102 formed"}, {"state": "saddle 2", "is": "a saddle", "energy_eV": -0.82, "lengths_Å": {"Al102–O118": 2.7, "H119–O79": 1.84, "H96–C103": 1.09, "O118–H119": 0.97, "O79–H96": 5.39, "Al102–C103": 4.93}, "angles_deg": {"H119–O118–Al102": 97, "C103–Al102–O118": 162, "O118–H119–O79": 140, "H96–O79–H119": 41, "O79–H96–C103": 62, "Al102–C103–H96": 68}, "imaginary_wavenumber_per_cm": 144, "bonded_neighbours_Å": {"O79": "Ta62 1.91, Ta77 2.01", "H96": "C103 1.09", "Al102": "O110 1.71, O84 1.80, O94 1.81, O100 1.82", "C103": "H105 1.09, H106 1.09, H96 1.09, H104 1.09", "O118": "H120 0.96, H119 0.97", "H119": "O118 0.97"}, "bader_charges_e": {"O79": -1.2, "H96": -0.01, "Al102": 2.58, "C103": -0.01, "O118": -1.24, "H119": 0.62}, "gap_eV": {"r²SCAN+rVV10": 3.72, "HSE06-D3(BJ)": 4.84}, "dipole_e_Å": 0.26, "other_bonds_since_the_reactants": "O94–Al102 formed"}, {"state": "intermediate 3", "is": "a minimum", "energy_eV": -1.72, "lengths_Å": {"Al102–O118": 1.92, "H119–O79": 1.71, "H96–C103": 1.09, "O118–H119": 1.0, "O79–H96": 4.94, "Al102–C103": 4.86}, "other_bonds_since_the_reactants": "O94–Al102 formed"}, {"state": "intermediate 4", "is": "a minimum", "energy_eV": -1.74, "lengths_Å": {"Al102–O118": 1.92, "H119–O79": 1.7, "H96–C103": 1.09, "O118–H119": 1.0, "O79–H96": 4.37, "Al102–C103": 5.29}, "bonded_neighbours_Å": {"O79": "Ta62 1.93, Ta77 2.04", "H96": "C103 1.09", "Al102": "O110 1.72, O94 1.85, O100 1.86, O84 1.89, O118 1.92", "C103": "H106 1.09, H105 1.09, H96 1.09, H104 1.09", "O118": "H120 0.98, H119 1.00, Al102 1.92", "H119": "O118 1.00"}, "bader_charges_e": {"O79": -1.22, "H96": -0.01, "Al102": 2.59, "C103": 0.0, "O118": -1.31, "H119": 0.65}, "gap_eV": {"r²SCAN+rVV10": 2.98, "HSE06-D3(BJ)": 4.14}, "dipole_e_Å": 0.12, "other_bonds_since_the_reactants": "O94–Al102 formed"}, {"state": "saddle 3", "is": "a saddle", "energy_eV": -1.62, "lengths_Å": {"Al102–O118": 1.82, "H119–O79": 1.15, "H96–C103": 1.09, "O118–H119": 1.3, "O79–H96": 4.3, "Al102–C103": 5.36}, "angles_deg": {"H119–O118–Al102": 102, "C103–Al102–O118": 154, "O118–H119–O79": 168, "H96–O79–H119": 86, "O79–H96–C103": 49, "Al102–C103–H96": 48}, "imaginary_wavenumber_per_cm": 310, "bonded_neighbours_Å": {"O79": "H119 1.15, Ta62 1.99, Ta77 2.12", "H96": "C103 1.09", "Al102": "O110 1.72, O118 1.82, O94 1.87, O100 1.89, O84 1.93", "C103": "H106 1.09, H96 1.09, H104 1.09, H105 1.09", "O118": "H120 0.96, Al102 1.82", "H119": "O79 1.15"}, "bader_charges_e": {"O79": -1.26, "H96": -0.01, "Al102": 2.59, "C103": 0.0, "O118": -1.35, "H119": 0.64}, "gap_eV": {"r²SCAN+rVV10": 2.62, "HSE06-D3(BJ)": 3.76}, "dipole_e_Å": -0.06, "other_bonds_since_the_reactants": "O94–Al102 formed"}, {"state": "the path's end", "is": "a minimum", "energy_eV": -1.64, "lengths_Å": {"Al102–O118": 1.78, "H119–O79": 1.03, "H96–C103": 1.09, "O118–H119": 1.57, "O79–H96": 4.29, "Al102–C103": 5.36}, "bonded_neighbours_Å": {"O79": "H119 1.03, Ta62 2.02, Ta77 2.16", "H96": "C103 1.09", "Al102": "O110 1.73, O118 1.78, O94 1.89, O100 1.90, O84 1.97", "C103": "H106 1.09, H96 1.09, H104 1.09, H105 1.09", "O118": "H120 0.96, Al102 1.78", "H119": "O79 1.03"}, "bader_charges_e": {"O79": -1.28, "H96": -0.01, "Al102": 2.59, "C103": 0.01, "O118": -1.38, "H119": 0.65}, "gap_eV": {"r²SCAN+rVV10": 2.42, "HSE06-D3(BJ)": 3.56}, "dipole_e_Å": -0.16, "other_bonds_since_the_reactants": "O94–Al102 formed"}, {"state": "the surface after the step", "is": "a minimum", "lengths_Å": {"Al102–O118": 1.78, "H119–O79": 1.03, "O118–H119": 1.57}, "stiff_vibrations_per_cm": [2531, 3820, 3844], "bonded_neighbours_Å": {"O79": "H119 1.03, Ta62 2.02, Ta77 2.16", "Al102": "O110 1.73, O118 1.78, O94 1.89, O100 1.90, O84 1.97", "O118": "H120 0.96, Al102 1.78", "H119": "O79 1.03"}, "bader_charges_e": {"O79": -1.28, "Al102": 2.59, "O118": -1.38, "H119": 0.65}, "gap_eV": {"r²SCAN+rVV10": 2.44, "HSE06-D3(BJ)": 3.57}, "band_edges_from_the_vacuum_eV": {"r²SCAN+rVV10": {"highest_filled": -6.04, "lowest_empty": -3.6}, "HSE06-D3(BJ)": {"highest_filled": -6.86, "lowest_empty": -3.28}}, "dipole_e_Å": -0.14, "other_bonds_since_the_reactants": "O94–Al102 formed"}, {"state": "the leaving gas", "is": "a molecule of CH₄", "lengths_Å": {"H96–C103": 1.09}, "bonded_neighbours_Å": {"H96": "C103 1.09", "C103": "H105 1.09, H104 1.09, H96 1.09, H106 1.09"}, "bader_charges_e": {"H96": -0.01, "C103": 0.02}, "homo_lumo_gap_eV": {"r²SCAN+rVV10": 9.74, "HSE06-D3(BJ)": 10.18}}]}, "structures": {"about": "Positions in Å of the reacting groups and the atoms that hold them, with the vacuum along +z. The slab is periodic in its plane, so two bonded atoms may be printed a cell apart. The minima and saddles are r²SCAN+rVV10's.", "the path's start": "Ta62 8.23 10.14 14.18; Ta77 6.07 11.70 15.98; O79 8.01 10.73 16.15; O84 5.35 9.80 16.10; O94 5.94 11.24 17.92; H96 8.21 10.13 16.88; O100 3.84 8.21 17.07; Al102 5.08 9.46 17.94; C103 6.50 8.27 18.59; H104 7.12 7.95 17.75; H105 6.11 7.36 19.06; H106 7.17 8.74 19.33; O110 3.87 10.13 19.04; O118 4.76 12.45 19.87; H119 5.12 12.39 20.75; H120 4.27 11.58 19.71", "saddle 1": "Ta62 8.22 10.16 14.23; Ta77 6.12 11.74 15.85; O79 7.86 10.60 16.13; O84 5.43 9.83 15.94; O94 5.73 11.27 17.81; H96 7.57 9.69 16.91; O100 4.10 8.35 17.19; Al102 5.50 9.44 17.78; C103 7.41 8.55 17.77; H104 8.18 8.17 17.10; H105 6.75 7.67 17.86; H106 7.85 8.74 18.75; O110 5.21 9.33 19.51; O118 5.94 11.75 20.37; H119 6.82 11.75 20.75; H120 5.67 10.79 20.30", "saddle 2": "Ta62 8.23 10.18 14.25; Ta77 6.17 11.67 15.82; O79 8.01 10.86 16.02; O84 5.63 9.66 15.92; O94 5.61 11.13 17.88; H96 12.11 8.52 18.63; O100 3.84 8.65 17.18; Al102 5.45 9.34 17.68; C103 11.80 8.10 17.67; H104 12.27 7.13 17.50; H105 12.08 8.78 16.86; H106 10.72 7.98 17.67; O110 6.00 8.20 18.83; O118 7.95 9.90 18.51; H119 8.34 10.01 17.62; H120 7.91 8.96 18.71", "saddle 3": "Ta62 8.24 10.15 14.21; Ta77 6.12 11.73 15.84; O79 7.91 10.62 16.11; O84 5.40 9.86 15.97; O94 5.81 11.23 17.84; H96 12.04 10.25 17.26; O100 4.10 8.31 17.16; Al102 5.50 9.38 17.84; C103 11.40 9.59 16.69; H104 11.83 8.59 16.67; H105 11.33 9.95 15.66; H106 10.40 9.55 17.13; O110 5.13 9.29 19.52; O118 7.21 8.81 17.57; H119 7.71 9.76 16.84; H120 7.31 8.06 16.98", "the path's end": "Ta62 8.24 10.15 14.19; Ta77 6.11 11.73 15.87; O79 7.95 10.64 16.13; O84 5.42 9.86 15.96; O94 5.82 11.22 17.85; H96 12.06 10.21 17.30; O100 4.09 8.32 17.15; Al102 5.52 9.36 17.86; C103 11.41 9.55 16.72; H104 11.86 8.56 16.67; H105 11.32 9.94 15.71; H106 10.43 9.49 17.19; O110 5.06 9.34 19.53; O118 7.16 8.71 17.64; H119 7.82 9.87 16.80; H120 7.25 8.03 16.96"}, "run_times": ["search for the lowest product with the learned potential PET-MAD and D3(BJ), 2 runs (120 to 122 atoms): 531 to 782 s each on 16 vCPUs (AMD EPYC).", "first guesses at the step's saddles with the learned potential PET-MAD and D3(BJ), 2 runs (120 to 122 atoms): 488 to 748 s each on 16 vCPUs (AMD EPYC).", "relaxations with a learned potential, and not DFT, 3 runs (115 to 120 atoms): 30 to 55 s each on one shared H100.", "checks of the proposed structures with the learned potential PET-MAD and D3(BJ), 3 runs (120 to 122 atoms): 78 to 671 s each on 8 vCPUs (AMD EPYC).", "r²SCAN+rVV10 relaxation in our DFT code, with the learned potential PET-MAD choosing the steps, 16 runs (102 to 120 atoms): 58 to 283 s each on 16 vCPUs (AMD EPYC, Intel Xeon).", "r²SCAN+rVV10 single point in our DFT code, with a search for lower electronic states, 25 runs (102 to 120 atoms): 101 to 397 s each on 16 vCPUs (AMD EPYC, AMD EPYC 9755, Intel Xeon, Intel Xeon 6975P-C).", "r²SCAN+rVV10 relaxation of a molecule in our DFT code, with the learned potential PET-MAD choosing the steps, 4 runs (3 to 20 atoms): 12 to 46 s each on 8 vCPUs (AMD EPYC).", "r²SCAN+rVV10 single point of a molecule in our DFT code, with a search for lower electronic states, 4 runs (3 to 20 atoms): 15 to 35 s each on 8 vCPUs (AMD EPYC, AMD EPYC 9755).", "search for the step's paths with the learned potential PET-MAD and D3(BJ) (120 atoms): 7,309 s on 16 vCPUs (AMD EPYC).", "searches for saddles and their ends with a learned potential, and not DFT, 3 runs (120 atoms): 61 to 562 s each on one shared H100.", "turning groups about their bonds, with no energies: 3 s on 4 vCPUs (AMD EPYC).", "r²SCAN+rVV10 search for saddles and their ends in our DFT code, with the learned potential PET-MAD choosing the steps (120 atoms): 5,260 s on 16 vCPUs (Intel Xeon).", "rev-vdW-DF2 single point in our DFT code, with a search for lower electronic states, 2 runs (115 to 117 atoms): 99 to 157 s each on 16 vCPUs (AMD EPYC 9755, Intel Xeon).", "RPBE single point in our DFT code, with a search for lower electronic states, 2 runs (115 to 117 atoms): 48 to 106 s each on 16 vCPUs (AMD EPYC, Intel Xeon).", "HSE06-D3(BJ) single point in our DFT code, with a search for lower electronic states, 2 runs (115 to 117 atoms): 20 to 21 s each on one H100.", "ωB97M-V single point in our DFT code, with a search for lower electronic states, 2 runs (115 to 117 atoms): 50 to 52 s each on one H100.", "rev-vdW-DF2 single point of a molecule in our DFT code, with a search for lower electronic states, 2 runs (3 to 5 atoms): 11 to 13 s each on 8 vCPUs (AMD EPYC).", "RPBE single point of a molecule in our DFT code, with a search for lower electronic states, 2 runs (3 to 5 atoms): 6 to 7 s each on 8 vCPUs (AMD EPYC).", "HSE06-D3(BJ) single point of a molecule in our DFT code, with a search for lower electronic states, 2 runs (3 to 5 atoms): 12 to 13 s each on 8 vCPUs (AMD EPYC).", "ωB97M-V single point of a molecule in our DFT code, with a search for lower electronic states, 2 runs (3 to 5 atoms): 31 to 34 s each on 8 vCPUs (AMD EPYC).", "rev-vdW-DF2 single points on 8 structures in our DFT code, with a search for lower electronic states (120 atoms): 878 s on 16 vCPUs (AMD EPYC 9755).", "RPBE single points on 8 structures in our DFT code, with a search for lower electronic states (120 atoms): 712 s on 16 vCPUs (AMD EPYC 9755).", "HSE06-D3(BJ) single points on 8 structures in our DFT code, with a search for lower electronic states (120 atoms): 179 s on one H100.", "ωB97M-V single points on 8 structures in our DFT code, with a search for lower electronic states (120 atoms): 429 s on one H100.", "r²SCAN+rVV10 force constants by finite differences in our DFT code, 9 runs (115 to 120 atoms): 865 to 3,534 s each on 16 vCPUs (AMD EPYC, AMD EPYC 9755, Intel Xeon).", "r²SCAN+rVV10 force constants by finite differences in our DFT code, 2 runs (3 to 5 atoms): 35 to 55 s each on 8 vCPUs (AMD EPYC)."]}